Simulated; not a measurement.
{"subject": "Diffusion of one W adatom on Ru(0001) with Pd in a quarter of its top layer", "series": ["Adatoms on Ru(0001) with Pd in a quarter of its top layer, in which the adatom changes", "W adatoms on Ru(0001), with a solute in a quarter of its top layer, in which the solute changes"], "substrate": "The cell has Pd₄Ru₆₀ and one adatom, in 10.79 × 10.79 Å at 60°, and is 21.9 Å high. It was cut from the hcp crystal (a = 2.697 Å in r²SCAN+rVV10, and r²SCAN+rVV10's c/a of 1.577), with close-packed rows along x, and its lowest 32 atoms are held. The added element's arrangement is a chosen model, p(2×2), and wasn't compared with others, such as mixed, clustered or misfitted ones. The clean slab was relaxed in each semilocal method, also from one random shake, which found nothing lower by over 0.02 eV. No other reconstruction was tried, whatever the real face does.", "method": {"r²SCAN+rVV10": "Plane-wave PAW in the DFT code, with a cutoff of 450 eV (the middle of a smooth one), 3 × 3 k-points centred on Γ, Gaussian smearing of 0.15 eV extrapolated to zero, and a dipole correction. Spin is collinear, with a free moment. Each site and saddle is converged to 0.03 eV/Å on DFT's own forces, and each saddle's DFT curvature along its path is negative or nearly zero, unless a doubt says otherwise. Forces had an SCF tolerance of 1e-6 eV an atom, which is looser than the default. Each energy had the default, and the program's search for lower electronic states.", "PBEsol": "Converged in the same way at its own lattice constant (-0.2%), with a cutoff of 420 eV. Its points began at r²SCAN+rVV10's, and it had no search of its own for other sites or paths.", "RPBE": "Converged in the same way at its own lattice constant (+1.4%), with a cutoff of 420 eV. Its points began at r²SCAN+rVV10's, and it had no search of its own for other sites or paths.", "search": "The learned potential PET-MAD-S v1.6.0 and then PET-OMAD-S v1.0.0, corrected to this case's 22 r²SCAN+rVV10 points, proposed the structures. From 9 unlike places it found 3 sites and traced 2 paths between sites, and 1 exchange with one surface atom, of which DFT followed the lowest if it came within about 0.6 eV of the hops. Every energy here is DFT's, but which sites a saddle joins, and the stability of each point in other directions, rest on that corrected potential. An exchange that DFT didn't follow can still end far below the adatom's lowest site.", "left_out": "The energies have no zero-point or thermal part, and no spin–orbit coupling. The cell is neutral, and the surface has no defects but those named."}, "known_errors": ["No measurement on a strained, capped, alloyed or partly covered metal was compared. Against 87 measured barriers on flat faces, mostly of metals, r²SCAN+rVV10's median error is 26% (0.08 eV), more often too high than too low, which misses our mark of 20%. Between cases that share an adatom or a substrate and differ by over 0.1 eV, it has the right order in 169 of 186 pairs, with a mean error of 47% of the mean difference. The measurements have errors too, and those of different laboratories sometimes differ severalfold. On the 67 that all three have, the median errors are 25% in r²SCAN+rVV10, 26% in PBEsol and 19% in RPBE.", "Against 26 measured adsorption energies of metal atoms, nearly all on metals, r²SCAN+rVV10's median error is 26% (0.53 eV; always guessing the measured median gives 15%), and it binds too strongly in 21. That misses our mark of 10%.", "A harder search from other starts, begun on another potential, was made for 24 random cases of this sort. It changed none of 31 barriers by over 0.03 eV, and 2 more had a value in only one of the searches. Rearranged structures are only met by chance, and it met one over 0.1 eV below the usual search's lowest in 1 of those cases. In one its lowest site was 1.6 eV (20%) higher.", "In 15 random cases on flat metals, two more layers with a finer k-mesh and more vacuum changed barriers by a mean of 0.01 eV (2% of their mean size) and at most 0.03 eV, and adsorption energies by a mean of 0.04 eV (1% or less of their mean size) and at most 0.14 eV. In 1 case the larger cell gave no barrier. In one more the two cells' lowest sites were unlike structures, 2.8 eV apart.", "In 11 random cases on flat metals, a wider cell changed barriers by a mean of 0.01 eV (3% of their mean size) and at most 0.07 eV, and adsorption energies by a mean of 0.04 eV (1% of their mean size) and at most 0.11 eV. In one more the two cells' lowest sites were unlike structures, 1.1 eV apart."], "meanings": "An adsorption energy is from the clean slab and the free atom, and is negative where the atom binds. A barrier for hopping is the highest saddle on the lowest route that was found from the adatom's lowest site to a copy of it, less that site's energy. A structure counts as rearranged, and not as a site, if an atom of the slab has left its place, or if the adatom lies over 2 Å below where it would touch the slab from above (by covalent radii).", "energies_eV": {"barrier for hopping, in the easiest direction": {"r²SCAN+rVV10": 1.763, "PBEsol": 1.676, "RPBE": 1.659}, "adsorption energy": {"r²SCAN+rVV10": -6.939, "PBEsol": -7.773, "RPBE": -6.417}}, "agreement_between_methods": ["The barrier for hopping spans 0.104 eV among these 3 methods, or 6% of their mean size.", "The adsorption energy spans 1.356 eV among these 3 methods, or 19% of their mean size.", "They agree on the sign of each energy that more than one of them gives."], "rates_per_second": {"about": "At 25, 100, 250 and 400 °C, for crossing one copy of that saddle from the site that its barrier counts from, by transition-state theory with no tunnelling or recrossing. Every method takes r²SCAN+rVV10's prefactors, which treat the adatom alone, on a held slab, as a quantum harmonic oscillator. The prefactors haven't been checked against measurements, and an error of 0.1 eV in a barrier changes a rate 49-fold at 25 °C and 5.6-fold at 400 °C.", "hopping, in the easiest direction": {"prefactor": "2.4e12, 2.4e12, 2.4e12, 2.4e12 (from vibrations of 3.0, 3.0 and 5.8 THz at the site, and 3.8 and 5.8 THz across the saddle)", "r²SCAN+rVV10": "3.7e-18, 3.6e-12, 2.4e-5, 1.5e-1", "PBEsol": "1.1e-16, 5.5e-11, 1.7e-4, 6.7e-1", "RPBE": "2.1e-16, 9.2e-11, 2.5e-4, 8.9e-1", "fastest_over_slowest": "57, 25, 10, 6"}}, "routes_in_r²SCAN+rVV10": {"barrier for hopping, in the easiest direction": "Routes of this height span the whole plane. On the corrected potential one of them has 2 moves, of 2.7 and 2.7 Å, and advances by (-5.4, 0.0) Å."}, "sites_and_saddles_in_r²SCAN+rVV10": {"lowest site": {"place": "an hcp hollow (above an atom of the second layer)", "nearest_neighbours_A": "3 Ru at 2.33", "height_over_the_clean_slab's_outermost_atom_A": 1.5, "most_displaced_atom_of_the_slab": "Ru, by 0.14 Å", "adatom's_Bader_charge_e": 0.52, "adatom's_Hirshfeld_moment_muB": 0.0, "change_in_the_work_function_eV": -0.59, "atoms_around_the_adatom_A": "W 0.00 0.00 0.00; Ru -1.47 -0.85 -1.60; Ru 0.00 1.69 -1.60; Ru 1.47 -0.85 -1.60; Pd 0.00 -3.13 -1.47; Pd 2.71 1.57 -1.47; Pd -2.71 1.57 -1.47; Ru 0.00 0.00 -3.75"}, "saddle of the hop": {"energy_over_the_lowest_site_eV": 1.763, "place": "0.2 Å from a bridge", "nearest_neighbours_A": "1 Ru at 2.17, 1 Pd at 2.38", "height_over_the_clean_slab's_outermost_atom_A": 1.57, "most_displaced_atom_of_the_slab": "Ru, by 0.22 Å", "adatom's_Bader_charge_e": 0.55, "adatom's_Hirshfeld_moment_muB": 0.0, "change_in_the_work_function_eV": -0.64, "adatom's_rough_share_of_the_motion_along_the_path": 0.84, "atoms_around_the_adatom_A": "W 0.00 0.00 0.00; Ru -0.62 -1.19 -1.70; Pd 0.95 1.50 -1.59; Ru -1.75 1.32 -1.57; Ru 2.17 -0.97 -1.62; Ru -3.23 -1.05 -1.73; Ru 0.85 -3.37 -1.73; Ru 0.87 -0.23 -3.81; Ru -0.51 3.70 -1.74; Pd -1.87 -3.41 -1.55"}, "other site 1": {"energy_over_the_lowest_site_eV": 0.493, "place": "an fcc hollow (above no atom of the second layer)", "nearest_neighbours_A": "3 Ru at 2.33", "height_over_the_clean_slab's_outermost_atom_A": 1.55, "most_displaced_atom_of_the_slab": "Ru, by 0.18 Å", "adatom's_Bader_charge_e": 0.54, "adatom's_Hirshfeld_moment_muB": 0.0, "change_in_the_work_function_eV": -0.55, "atoms_around_the_adatom_A": "W 0.00 0.00 0.00; Ru 1.46 0.84 -1.60; Ru -1.46 0.84 -1.60; Ru 0.00 -1.69 -1.60; Pd 0.00 3.13 -1.51; Pd -2.71 -1.57 -1.51; Pd 2.71 -1.57 -1.51; Ru 0.00 1.56 -3.79; Ru -1.35 -0.78 -3.79; Ru 1.35 -0.78 -3.79"}, "other site 2": {"energy_over_the_lowest_site_eV": 0.85, "place": "0.4 Å from an hcp hollow (above an atom of the second layer)", "nearest_neighbours_A": "2 Ru at 2.25, 1 Pd at 2.52", "height_over_the_clean_slab's_outermost_atom_A": 1.6, "most_displaced_atom_of_the_slab": "Ru, by 0.18 Å", "adatom's_Bader_charge_e": 0.57, "adatom's_Hirshfeld_moment_muB": 0.0, "change_in_the_work_function_eV": -0.67, "atoms_around_the_adatom_A": "W 0.00 0.00 0.00; Ru -0.33 1.49 -1.66; Ru 1.12 -1.03 -1.66; Pd -1.73 -1.00 -1.54; Ru 2.38 1.37 -1.75; Ru -0.34 -3.32 -1.78; Ru -3.05 1.37 -1.78; Ru -0.33 -0.19 -3.86; Pd 1.04 3.74 -1.59; Pd 3.76 -0.97 -1.59"}}, "clean_surface": {"work_function_eV": {"r²SCAN+rVV10": 5.09, "PBEsol": 5.14, "RPBE": 4.81}, "top_layer's_d_band_centre_from_the_Fermi_level_eV": {"r²SCAN+rVV10": {"Pd": -2.82, "Ru": -1.56}}}, "free_atom": {"moment_muB": {"r²SCAN+rVV10": 6.0, "PBEsol": 6.0, "RPBE": 6.0}, "note": "Each is that method's lowest state, while the real atom has 4 unpaired electrons (by ASE's table)."}, "run_times": ["r²SCAN+rVV10 relaxation of a bulk metal in the DFT code (2 atoms): 12 s on 8 vCPUs (AMD EPYC).", "r²SCAN+rVV10 relaxation of a clean slab (64 atoms): 630 s on 16 vCPUs (AMD EPYC).", "search for sites and paths on the learned potential PET-MAD-S v1.6.0 (65 atoms): 248 s on 8 vCPUs (Intel Xeon).", "r²SCAN+rVV10 single points that steer the search in the DFT code, 6 runs (65 atoms): 17 to 22 s each on one H100.", "search for sites and paths on the learned potential PET-OMAD-S v1.0.0, corrected to the DFT points so far, 3 runs (65 atoms): 131 to 138 s each on 8 vCPUs (AMD EPYC, Intel Xeon).", "r²SCAN+rVV10 points that settle a minimum, and its search for lower states, in the DFT code, 3 runs (65 atoms): 52 to 81 s each on one H100.", "r²SCAN+rVV10 points that settle a saddle, and its search for lower states, in the DFT code (65 atoms): 73 s on one H100.", "r²SCAN+rVV10 single point of a clean slab, with the search for lower states, in the DFT code (64 atoms): 918 s on 16 vCPUs (Intel Xeon).", "r²SCAN+rVV10 states of a free atom in the DFT code (1 atoms): 31 s on 8 vCPUs (AMD EPYC).", "r²SCAN+rVV10 single points for the adatom's vibrations in the DFT code, 2 runs (65 atoms): 20 to 24 s each on one H100.", "PBEsol relaxation of a bulk metal in the DFT code (2 atoms): 8 s on 8 vCPUs (AMD EPYC).", "PBEsol relaxation of a clean slab, 2 runs (64 atoms): 32 to 253 s each on 16 vCPUs (AMD EPYC, Intel Xeon).", "PBEsol single point of a clean slab, with the search for lower states, in the DFT code (64 atoms): 297 s on 16 vCPUs (AMD EPYC).", "PBEsol states of a free atom in the DFT code (1 atoms): 13 s on 8 vCPUs (AMD EPYC).", "PBEsol points that settle a minimum, and its search for lower states, in the DFT code (65 atoms): 26 s on one H100.", "PBEsol points that settle a saddle, and its search for lower states, in the DFT code (65 atoms): 35 s on one H100.", "RPBE relaxation of a bulk metal in the DFT code (2 atoms): 8 s on 8 vCPUs (AMD EPYC).", "RPBE relaxation of a clean slab, 2 runs (64 atoms): 27 to 249 s each on 16 vCPUs (AMD EPYC, Intel Xeon).", "RPBE single point of a clean slab, with the search for lower states, in the DFT code (64 atoms): 277 s on 16 vCPUs (Intel Xeon).", "RPBE states of a free atom in the DFT code (1 atoms): 13 s on 8 vCPUs (AMD EPYC).", "RPBE points that settle a minimum, and its search for lower states, in the DFT code (65 atoms): 27 s on one H100.", "RPBE points that settle a saddle, and its search for lower states, in the DFT code (65 atoms): 36 s on one H100."]}